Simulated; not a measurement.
{"reaction": "Ru(C6H6)(chd) → Ru(C6H6) + chd", "what": "Loss of chd from (benzene)(1,3-cyclohexadiene)ruthenium as a neutral molecule, in the gas", "ligands": {"C6H6": "benzene", "chd": "1,3-cyclohexadiene"}, "about": "Each species is calculated as one uncharged molecule in vacuum, in its lowest form found, whatever its form in a real solid, liquid or vapour. Molecules are chosen to fill series, and some have never been made.", "series": ["Loss of L from Ru(C6H6)L as a neutral molecule, in the gas"], "method": {"program": "The DFT code, in Gaussian basis sets, with all electrons and scalar relativity (X2C).", "structures": "Shapes, conformers and spins were searched with the learned potential OrbMol-v2. The lowest few of each spin were then relaxed in PBE0-D3(BJ), which also gave the harmonic vibrations. That used x2c-TZVPPall on C and H, and the energies' basis on other atoms.", "energies": "Single points on those structures, each with a search for lower electronic states, in x2c-TZVPPall (quadruple zeta from K on) with added diffuse functions, and with no counterpoise correction. Open shells are unrestricted, and so is a singlet where that lowers it. Each species has the spin that is lowest in ωB97M-V, which is the main method. ωB97M(2) is a double hybrid. Its second-order term can fail badly for a partly filled d shell, above all in the first row.", "CCSD(T)": "On restricted Hartree–Fock orbitals, in x2c-TZVPPall, plus MP2's change on going to x2c-QZVPPall with added diffuse functions. Hf to Hg instead have cc-pwCVTZ-PP and cc-pwCVQZ-PP, with core potentials. The valence is correlated, with any shells just under it, and the rest is frozen. It isn't extrapolated to a complete basis.", "thermal_terms": "An ideal gas at 1 bar, of rigid rotors with PBE0-D3(BJ)'s unscaled harmonic vibrations. The entropy of modes under about 100 cm⁻¹ is damped by Grimme's formula. Only one conformer counts, so entropies and free energies of floppy molecules are rough. All the methods share these terms, and the spin–orbit shift.", "charges_and_bond_orders": "Intrinsic charges and spin populations come from the DFT code's own form of intrinsic atomic orbitals, and bond orders are Wiberg–Mayer indices in similar orbitals.", "spin_orbit_coupling": "Its shift is that of self-consistent two-component PBE0, in a triple-zeta basis with spin–orbit core potentials on heavy atoms. A light degenerate radical has its first-order lowering instead, and a free F, Cl or Br atom has its hydride's shift plus that lowering (an atom's from the DFT code's built-in PBE atom)."}, "check_against_measurements": "This reaction counts as unchecked, as the check had too few cases like it. On 25 measured binding enthalpies of neutral ligands (mostly CO on transition metals, and amines and ethers on group 13), ωB97M-V is off by a mean of 13 kJ/mol (12%), and misses the marks that were set beforehand.", "check_of_the_search": "Of 139 random reactions that were searched again, with 2.5 times the effort and other random starts, 0 of 263 species and 2 of 32 saddles came out over 4 kJ/mol lower. The largest fall in a barrier was 41 kJ/mol (13%). The reaction enthalpies moved by a mean of 0.1 kJ/mol (0.04%). That leaves out 1 whose repeat hadn't ended.", "doubts": ["Some of these results are doubtful; see the notes after them."], "products_less_reactants": {"enthalpy_at_298_K_kJ_per_mol": {"ωB97M-V": 329.9, "PBE0-D3(BJ)": 341.3, "r²SCAN-D4": 357.1, "ωB97M(2)": 397.0, "CCSD(T)": 373.7}, "agreement": "The 5 values agree on its sign. They span 67 kJ/mol, or 20% of ωB97M-V's.", "its_parts_kJ_per_mol": {"ωB97M-V electronic energy": 336.9, "spin–orbit shift": -0.5, "PBE0-D3(BJ) zero-point energy": -9.0, "heating to 298 K": 2.4}, "PBE0-D3(BJ)_entropy_at_298_K_J_per_mol_K": 197, "ωB97M-V_Gibbs_energy_at_1_bar_kJ_per_mol": {"298 K": 271, "500 K": 230, "700 K": 189}, "D3(BJ)_dispersion's_part_of_PBE0's_value_kJ_per_mol": 21.3}, "the_broken_bond_in_PBE0-D3(BJ)": {"ligand": "chd", "binds": "by 4 of its 4 possible donor atoms", "distances_Å": {"Ru–C": [2.12, 2.12, 2.149, 2.149]}, "sum_of_those_bonds'_orders": 1.97, "ligand's_intrinsic_charge_e": -0.4, "ligand's_Bader_charge_e": -0.41, "electronic_energy_to_part_the_unrelaxed_fragments_kJ_per_mol": 541, "their_relaxation_afterwards_kJ_per_mol": {"the rest": -4, "the ligand": -186}}, "repeat_with_ωB97M-V's_structures": {"reaction": {"enthalpy_at_298_K_kJ_per_mol": {"ωB97M-V": 328.3, "PBE0-D3(BJ)": 339.3, "r²SCAN-D4": 356.3, "ωB97M(2)": 395.1}, "change_from_the_first_kJ_per_mol": {"ωB97M-V electronic energy": 0.3, "zero-point energy": -2.0}}}, "ceilings_on_the_rate": {"method": "A rough ceiling, as no path was searched: the equilibrium constant, times the rate at which the two products would rejoin if every collision of hard spheres 5 Å across did so, and at most kT/h. A barrier to rejoining, a change of spin or the need to line up makes the real rate lower, perhaps by powers of ten. It's the forward rate alone, in the high-pressure limit, so a small molecule at a reactor's pressure can be far slower, and a surface far faster. The rates aren't checked against measurements, and an error of 10 kJ/mol changes one 8-fold at 300 °C. The methods share their entropies, whose error can be tenfold too, and isn't in the spread.", "200 °C": {"log10_of_the_rate_per_s": {"ωB97M-V": -16.3, "PBE0-D3(BJ)": -17.5, "r²SCAN-D4": -19.3, "ωB97M(2)": -23.7, "CCSD(T)": -21.1}, "spread_across_methods_in_powers_of_ten": 7.4, "in_ωB97M-V": {"set_by": "the products' parting", "ΔH_kJ_per_mol": 328, "log10_of_the_prefactor_of_exp(−ΔH/RT)_per_s": 20.0}}, "300 °C": {"log10_of_the_rate_per_s": {"ωB97M-V": -9.9, "PBE0-D3(BJ)": -11.0, "r²SCAN-D4": -12.4, "ωB97M(2)": -16.0, "CCSD(T)": -13.9}, "spread_across_methods_in_powers_of_ten": 6.1, "in_ωB97M-V": {"set_by": "the products' parting", "ΔH_kJ_per_mol": 327, "log10_of_the_prefactor_of_exp(−ΔH/RT)_per_s": 19.9}}, "400 °C": {"log10_of_the_rate_per_s": {"ωB97M-V": -5.5, "PBE0-D3(BJ)": -6.4, "r²SCAN-D4": -7.6, "ωB97M(2)": -10.7, "CCSD(T)": -8.9}, "spread_across_methods_in_powers_of_ten": 5.2, "in_ωB97M-V": {"set_by": "the products' parting", "ΔH_kJ_per_mol": 325, "log10_of_the_prefactor_of_exp(−ΔH/RT)_per_s": 19.8}}}, "species": [{"species": "Ru(C6H6)(chd)", "name": "(benzene)(1,3-cyclohexadiene)ruthenium", "formula": "C12H14Ru", "spin": "singlet", "spins_tried": ["singlet", "triplet"], "starts_relaxed": {"by the learned potential": 38, "by DFT, until clearly higher": 4}, "in_PBE0-D3(BJ)": {"bonds_to_the_centre": [{"ligand": "C6H6", "count": 1, "binds": "by 6 of its 6 possible donor atoms", "distances_Å": {"Ru–C": [2.197, 2.197, 2.199, 2.201, 2.224, 2.226]}, "sum_of_those_bonds'_orders": 1.86, "ligand's_intrinsic_charge_e": -0.19}, {"ligand": "chd", "count": 1, "binds": "by 4 of its 4 possible donor atoms", "distances_Å": {"Ru–C": [2.12, 2.12, 2.149, 2.149]}, "sum_of_those_bonds'_orders": 1.97, "ligand's_intrinsic_charge_e": -0.4}], "angles_degrees": {"C6H6–Ru–chd": [176]}, "centre's_charge_e": {"intrinsic": 0.58, "Bader": 0.62}, "dipole_moment_D": 1.79, "highest_filled_level_eV": -5.39, "orbital_gap_eV": 5.12, "zero_point_energy_kJ_per_mol": 597.6, "entropy_at_298_K_J_per_mol_K": 427, "strongest_harmonic_infrared_bands_[cm⁻¹,km/mol]": [[805, 32], [3002, 30], [3018, 152], [3083, 39], [3132, 57]], "atoms_Å": "Ru 0.000 0.000 0.000; C 0.568 -1.933 -0.876; C 1.106 -1.852 0.431; C 0.231 -1.579 1.510; C -1.150 -1.398 1.295; C -1.666 -1.438 -0.022; C -0.811 -1.752 -1.104; H 1.231 -2.090 -1.716; H 2.166 -1.975 0.599; H 0.634 -1.464 2.507; H -1.798 -1.155 2.126; H -2.718 -1.253 -0.198; H -1.199 -1.780 -2.114; C 2.173 2.000 -0.783; C 1.973 2.219 0.716; C 0.612 1.716 1.139; C -0.544 2.018 0.355; C -0.358 1.814 -1.037; C 0.947 1.346 -1.381; H 3.040 1.361 -0.966; H 2.379 2.949 -1.295; H 2.078 3.281 0.974; H 2.740 1.690 1.286; H 0.456 1.677 2.215; H -1.511 2.273 0.771; H -1.175 1.905 -1.743; H 1.071 0.999 -2.404"}}, {"species": "Ru(C6H6)", "name": "(benzene)ruthenium", "formula": "C6H6Ru", "spin": "triplet", "⟨S²⟩_in_ωB97M-V": 2.02, "spins_tried": ["singlet", "triplet", "quintet"], "electronic_energies_of_other_low_spins_over_this_one_kJ_per_mol": {"broken-symmetry singlet (a mixture of spins, with ⟨S²⟩ = 1.01 in ωB97M-V)": {"ωB97M-V": 30.3, "PBE0-D3(BJ)": 34.0, "r²SCAN-D4": 33.0, "ωB97M(2)": 29.0}}, "starts_relaxed": {"by the learned potential": 126, "by DFT, until clearly higher": 3}, "in_PBE0-D3(BJ)": {"bonds_to_the_centre": [{"ligand": "C6H6", "count": 1, "binds": "by 6 of its 6 possible donor atoms", "distances_Å": {"Ru–C": [2.221, 2.221, 2.221, 2.222, 2.223, 2.223]}, "sum_of_those_bonds'_orders": 2.18, "ligand's_intrinsic_charge_e": -0.4}], "centre's_charge_e": {"intrinsic": 0.4, "Bader": 0.35}, "centre's_intrinsic_spin_population": 1.85, "dipole_moment_D": 0.74, "highest_filled_level_eV": -4.81, "orbital_gap_eV": 3.15, "zero_point_energy_kJ_per_mol": 266.6, "entropy_at_298_K_J_per_mol_K": 322, "strongest_harmonic_infrared_bands_[cm⁻¹,km/mol]": [[617, 25], [823, 48], [850, 16], [1013, 29], [3210, 35]], "atoms_Å": "Ru 0.000 0.000 0.000; C 1.942 0.551 -0.931; C 0.893 1.108 -1.707; C -0.144 0.276 -2.199; C -0.133 -1.115 -1.916; C 0.916 -1.672 -1.140; C 1.954 -0.839 -0.647; H 2.734 1.187 -0.555; H 0.885 2.169 -1.923; H -0.945 0.701 -2.790; H -0.924 -1.750 -2.291; H 0.925 -2.732 -0.924; H 2.754 -1.264 -0.055"}}, {"species": "chd", "name": "1,3-cyclohexadiene", "formula": "C6H8", "smiles": "C1=CCCC=C1", "spin": "singlet"}], "notes_on_the_results": {"doubts": ["ωB97M-V's reaction energy is 44 kJ/mol below CCSD(T)'s 381 (both electronic), so the main value is unsure.", "The reaction energy by ωB97M(2) lies 40 kJ/mol outside the range of ωB97M-V, PBE0-D3(BJ) and r²SCAN-D4. Either side may be wrong, as where one determinant describes a species badly."]}, "run_times": ["search over shapes, conformers and spins, with the learned potential OrbMol-v2, 3 runs (13 to 27 atoms): 26 to 251 s each on 4 vCPUs (AMD EPYC).", "PBE0-D3(BJ) relaxations and vibrations, in the DFT code (27 atoms): 400 s on 16 vCPUs (AMD EPYC).", "single points in four functionals, with PBE0's charges and bond orders, in the DFT code, 2 runs (27 atoms): 173 to 298 s each on 16 vCPUs (AMD EPYC, Intel Xeon).", "PBE0-D3(BJ) relaxations and vibrations, in the DFT code (13 atoms): 578 s on 8 vCPUs (AMD EPYC).", "single points in four functionals, with PBE0's charges and bond orders, in the DFT code, 3 runs (13 atoms): 264 to 769 s each on 8 vCPUs (AMD EPYC, Intel Xeon).", "PBE0-D3(BJ) relaxations and vibrations, in the DFT code (14 atoms): 26 s on 4 vCPUs (AMD EPYC).", "single points in four functionals, with PBE0's charges and bond orders, in the DFT code, 2 runs (14 atoms): 58 to 64 s each on 4 vCPUs (AMD EPYC).", "PBE0 single points without and with spin–orbit coupling, in the DFT code (27 atoms): 25 s on 8 vCPUs (AMD EPYC).", "CCSD(T) in a triple-zeta basis, and MP2 in a quadruple-zeta one, in the DFT code (27 atoms): 59 s on one H200.", "PBE0 single points without and with spin–orbit coupling, in the DFT code, 2 runs (13 to 14 atoms): 6 to 83 s each on 4 vCPUs (AMD EPYC).", "CCSD(T) in a triple-zeta basis, and MP2 in a quadruple-zeta one, in the DFT code, 2 runs (13 to 14 atoms): 39 to 1,125 s each on 16 vCPUs (AMD EPYC).", "PBE0-D3(BJ) single points of the two unrelaxed fragments, in the DFT code (13 atoms): 16 s on 8 vCPUs (AMD EPYC).", "ωB97M-V relaxation and vibrations, in the DFT code (27 atoms): 1,388 s on 16 vCPUs (Intel Xeon).", "ωB97M-V relaxation and vibrations, in the DFT code, 2 runs (13 to 14 atoms): 152 to 372 s each on 8 vCPUs (AMD EPYC, Intel Xeon)."]}